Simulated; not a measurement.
{"formula": "InGeAsS", "space_group": "P3m1", "property": "effective masses", "method": {"name": "r²SCAN+rVV10 without spin–orbit coupling or phonons, as the bare bands' conductivity masses, averaged over each edge's carriers at 300 K", "program": "The DFT code and BoltzTraP2 26.3.1", "known_error": "In our tests against HSE06 with spin–orbit coupling, r²SCAN's mean masses were 8% off for the electrons of 12 semiconductors and 13% off for the holes of nine, which were mostly too light."}, "notes": ["A carrier's mass is the harmonic mean over directions.", "The distance to the next band is the least at one k-point, among the states within 0.1 eV of the edge.", "Coordinates of k are in the reciprocal axes of the conventional cell."], "caution": "The crystal's structure or ground state is in some doubt; see the notes after the results.", "values": {"electron_mass_mₑ": 0.23, "electron_masses_by_direction_mₑ": {"in the ab plane": 0.21, "along c": 0.28}, "electron_density_of_states_mass_mₑ": 0.3, "effective_density_of_conduction_states_at_300_K_per_cm3": 4.1e+18, "conduction_bottom_at": "A", "distance_to_the_next_conduction_band_eV": 0.9, "hole_mass_mₑ": 0.35, "hole_masses_by_direction_mₑ": {"in the ab plane": 1.1, "along c": 0.15}, "hole_density_of_states_mass_mₑ": 1.3, "effective_density_of_valence_states_at_300_K_per_cm3": 3.9e+19, "valence_top_at": "near k = (0.04, 0.04, 0.5)", "distance_to_the_next_valence_band_eV": 0.82}, "structure": {"cell": {"a": 3.823, "c": 7.975}, "sites": [["In", "1a", 0, 0, 0], ["Ge", "1a", 0, 0, 0.329], ["As", "1b", "1/3", "2/3", 0.468], ["S", "1c", "2/3", "1/3", 0.8502]], "relaxed_in": "r²SCAN+rVV10", "starting_structure": "a calculated one from the Alexandria database"}, "ground_state": {"method": "r²SCAN+rVV10", "program": "dft", "energy_above_hull_meV_per_atom": 56, "magnetic_order": "none"}, "notes_on_the_results": {"notes": ["The remaining notes are on the crystal's structure and ground state.", "At its size, the gap in r²SCAN+rVV10 is typically 20 to 40% too narrow, by our tests, and can be under half the real one."]}, "run_times": {"this_property": ["r²SCAN+rVV10 single point with band energies, 7 runs (4 atoms, 243 k-points): from 7 s (bands at 69 k-points) to 16 s (bands at 320 k-points) on 4 vCPUs (AMD EPYC), summing to 82 s.", "BoltzTraP2, band interpolation and Boltzmann transport (4 atoms, 2 bands, 692 irreducible k-points): 36 s on 4 vCPUs (Intel Xeon).", "Together these used 7.9 vCPU-minutes."]}}